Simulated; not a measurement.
{"formula": "Ba2PdAg3Bi4", "space_group": "P-4m2", "property": "plasma frequency and Fermi velocity", "method": {"name": "r²SCAN+rVV10", "program": "The DFT code and BoltzTraP2 26.3.1", "known_error": "In our tests on 28 metals, its plasma frequencies missed the measured ones by 13% in the median and were mostly too high, most of all in the magnets Fe and FeSn, at 1.7 and 2.6 times the measured."}, "notes": ["BoltzTraP2 interpolated the bands from 476 irreducible k-points. The sums over the Fermi surface are at 300 K, without spin–orbit coupling. The plasma frequency is Drude's, unscreened. All electrons are taken to have one mean free path λ, which isn't calculated. Correlations that make electrons heavier are left out."], "structure": {"cell": {"a": 4.942, "c": 11.525}, "sites": [["Ba", "2g", 0, 0.5, 0.2361], ["Pd", "1a", 0, 0, 0], ["Ag", "1b", 0.5, 0.5, 0], ["Ag", "2g", 0, 0.5, 0.6371], ["Bi", "1c", 0.5, 0.5, 0.5], ["Bi", "1d", 0, 0, 0.5], ["Bi", "2g", 0, 0.5, 0.8791]], "relaxed_in": "r²SCAN+rVV10", "starting_structure": "a calculated one from the Alexandria database"}, "values": {"plasma_frequency_eV": 3.94, "rms_fermi_velocity_1e5_m_per_s": 6.27, "resistivity_times_mean_free_path_1e-16_ohm_m2": 21.6, "lowest_plasma_frequency_eV": 2.43, "highest_plasma_frequency_eV": 4.5, "resistivity_times_mean_free_path_along_best_axis_1e-16_ohm_m2": 17.1, "resistivity_times_mean_free_path_along_worst_axis_1e-16_ohm_m2": 45.3}, "ground_state": {"method": "r²SCAN+rVV10", "program": "dft", "energy_above_hull_meV_per_atom": 53, "magnetic_order": "none"}, "notes_on_the_results": {"notes": ["The plasma frequency is 4.50 eV in the ab plane and 2.43 along c, with a root mean square of 3.94. On their own k-mesh, these sums have 0.42 states per eV and atom at the Fermi level.", "The resistivity times λ is 17.1 × 10⁻¹⁶ Ω m² in the ab plane and 45.3 along c, with a harmonic mean of 21.6.", "The remaining notes are on the crystal's structure and ground state.", "Spin–orbit coupling takes the ground state's density of states at the Fermi level from 0.44 to 0.32 per eV per atom."]}, "run_times": {"this_property": ["r²SCAN+rVV10 single point with band energies, 7 runs (10 atoms, 192 k-points): from 11 s (bands at 40 k-points) to 53 s (bands at 476 k-points) on 16 vCPUs, summing to 3.9 min.", "BoltzTraP2, band interpolation and Boltzmann transport, 4 runs (10 atoms, 6 bands): from 4 s (40 irreducible k-points) to 7 s (476 irreducible k-points) on 4 vCPUs (AMD EPYC), summing to 22 s.", "Together these used 63 vCPU-minutes."]}}